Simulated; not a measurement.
{"material": "amorphous Al₀.₉La₀.₁O₁.₅ on monolayer MoTe₂", "family": "amorphous insulators on monolayer channels", "design": {"channel": "MoTe2", "host": "Al", "guest": "La", "share": 0.1, "nitrogen": 0}, "what": "one periodic stack of amorphous Al₀.₉La₀.₁O₁.₅ and monolayer MoTe₂, with two interfaces", "formula": "Al59La7Mo12H8O103Te24", "method": "A stack is periodic, with one perfect trigonal prismatic sheet of 12 formula units between the two faces of a film of the insulator. The film was melted and quenched alone by the learned potential PET-MAD, with every mass set to 25 u, and four hydrogens on each face, which extra anions balance (two H₂O in an oxide). Restraints kept it within 21 Å, the anions apart, and each hydrogen on an anion near its face. That potential, with D3's dispersion, laid the sheet on the film and set the stack's height. Then r²SCAN+rVV10 relaxed its atoms for up to about eight steps at Γ, and r²SCAN at one other k-point lined up the sheet and the film's middle by the potentials at their atoms. The insulator's edges are medians over 6 cells of the glass alone, which PET-MAD quenched and r²SCAN relaxed. They are from PBE0 with 1/ε∞ of exact exchange, in one snapshot of PET-MAD's zero-point and 300 K vibrations. The sheet is cut from the 2H crystal, as r²SCAN+rVV10 relaxes that. Its edges are the free sheet's in HSE06, each moved as spin–orbit coupling moves r²SCAN's. The code is our DFT code, but for the crystal, the spin–orbit shifts and the glass's ε∞, which are VASP's.", "check_against_measurements": {"summary": "This method failed its check, against 20 barriers for holes by photoemission on MoS₂ and WS₂ of one or more layers. A change of insulator was 1.31 eV off (root mean square), where 0.5 was allowed and predicting no change gives 1.28. The values were 1.0 eV off, and the worst, one each of TiO₂ and ZnO, 2.5 eV. Three changes of channel on silica were 0.95 eV off, against 0.57. Six conduction edges by internal photoemission were from 0.4 eV too low to 1.4 eV too high. These figures are from before hydrogen was tethered to the anions in the melt. The channel's gap, which the barrier for electrons subtracts, is unchecked, as are the density, the permittivity and the bonds.", "properties": {}}, "caveats": ["The barriers rest on the dipoles of the film's faces, which the potential and the assumed amount of hydrogen set, and the standard errors leave that out. The potential feels no long-range field, and nothing keeps a film unpolarised. So a stack's barriers are for the film's middle, between faces whose own can differ by 2 eV. An insulator that is grown on a sheet may meet it quite differently, and its screening of the sheet's gap isn't included.", "A stack has a gap if r²SCAN gives it over 0.3 eV at its one k-point. The others are averaged in, and the mean is unsound if they are the majority.", "By our own rule, a cell is partly crystallised if its cations' strongest Bragg peak is over half a perfect crystal's. Glassy ones have 0.15 to 0.4 of it, and some lie between.", "The hybrid's gaps of these glasses can miss those of real films by about 2 eV either way. Silica's is 9.9 eV against a measured 8.9 (Afanas'ev and Stesmans, 2000).", "The quick quench leaves defects in some films, such as molecules of water, or silicon with under four anions."], "this_stack": {"electron_barrier_ev": 1.754, "hole_barrier_ev": 3.942, "r2scan_gap_at_one_k_point_ev": 1.529}, "mean_of_all_stacks": {"electron_barrier_ev": 1.752, "hole_barrier_ev": 3.939, "percent_with_a_gap": 100.0}, "partly_crystallised": false, "strongest_bragg_peak_of_the_cations": 0.172, "closest_pair_across_without_hydrogen": {"atoms": "Te–O", "angstrom": 3.15}, "hydrogens_on_no_anion": 0, "oxygens_with_two_or_more_hydrogens": 0, "quench_ps": 14.1, "structure_from_learned_potential": {"lattice_angstrom": [[12.271, 0.0, 0.0], [-6.135, 10.627, 0.0], [0.0, 0.0, 27.724]], "sites_fractional": [["Mo", 0.1632, 0.6615, 0.0654], ["Te", 0.8308, 0.3282, 0.0023], ["Te", 0.8286, 0.3272, 0.1306], ["Mo", 0.3301, 0.9942, 0.0659], ["Te", 0.9955, 0.6609, 0.0013], ["Te", 0.9965, 0.6603, 0.1304], ["Mo", 0.1636, 0.1611, 0.0663], ["Te", 0.829, 0.8272, 0.0017], ["Te", 0.8292, 0.8273, 0.1315], ["Mo", 0.3313, 0.4953, 0.0661], ["Te", 0.9956, 0.1602, 0.002], ["Te", 0.9961, 0.1592, 0.1307], ["Mo", 0.4968, 0.8275, 0.0666], ["Te", 0.1634, 0.4935, 0.0014], ["Te", 0.1657, 0.4973, 0.1301], ["Mo", 0.4965, 0.327, 0.0664], ["Te", 0.1628, 0.9941, 0.0015], ["Te", 0.1637, 0.9941, 0.1309], ["Mo", 0.6627, 0.6612, 0.0667], ["Te", 0.3302, 0.3272, 0.0015], ["Te", 0.3299, 0.3282, 0.1309], ["Mo", 0.828, 0.9931, 0.0666], ["Te", 0.4972, 0.6614, 0.0016], ["Te", 0.4962, 0.6614, 0.1318], ["Mo", 0.6625, 0.159, 0.0662], ["Te", 0.3308, 0.8277, 0.0012], ["Te", 0.3294, 0.8272, 0.1306], ["Mo", 0.8291, 0.4948, 0.0663], ["Te", 0.4972, 0.1605, 0.0012], ["Te", 0.4963, 0.1599, 0.1309], ["Mo", 0.996, 0.8277, 0.0663], ["Te", 0.6625, 0.4941, 0.0017], ["Te", 0.6625, 0.4942, 0.1312], ["Mo", 0.9972, 0.3278, 0.0665], ["Te", 0.6625, 0.9923, 0.0013], ["Te", 0.6619, 0.9934, 0.1317], ["Al", 0.0846, 0.1102, 0.6925], ["O", 0.4549, 0.4764, 0.5806], ["O", 0.5603, 0.1455, 0.645], ["O", 0.4665, 0.6201, 0.6983], ["O", 0.1358, 0.907, 0.5279], ["Al", 0.4732, 0.9953, 0.3443], ["O", 0.8551, 0.2393, 0.3012], ["Al", 0.0031, 0.3342, 0.5935], ["Al", 0.7683, 0.4451, 0.4114], ["O", 0.7149, 0.9927, 0.2642], ["O", 0.0457, 0.1367, 0.3781], ["O", 0.0518, 0.4984, 0.574], ["O", 0.1145, 0.9916, 0.3312], ["Al", 0.6889, 0.6553, 0.4992], ["O", 0.2946, 0.4573, 0.4887], ["O", 0.6914, 0.1365, 0.903], ["O", 0.3967, 0.0253, 0.5525], ["O", 0.6173, 0.2497, 0.5396], ["Al", 0.5206, 0.2658, 0.6378], ["O", 0.4208, 0.0439, 0.3951], ["O", 0.6715, 0.265, 0.8156], ["O", 0.4189, 0.1779, 0.4747], ["O", 0.2397, 0.2028, 0.5243], ["O", 0.8913, 0.474, 0.3733], ["Al", 0.653, 0.1465, 0.6968], ["O", 0.0767, 0.3937, 0.3214], ["O", 0.3371, 0.9673, 0.7174], ["O", 0.1122, 0.0094, 0.4436], ["Al", 0.2007, 0.5481, 0.335], ["O", 0.8699, 0.7443, 0.4945], ["O", 0.8742, 0.0479, 0.8191], ["O", 0.1982, 0.6583, 0.2966], ["O", 0.115, 0.2682, 0.7861], ["Al", 0.0234, 0.5513, 0.4298], ["O", 0.7129, 0.5659, 0.5479], ["Al", 0.4696, 0.7792, 0.8243], ["Al", 0.232, 0.3641, 0.7476], ["O", 0.2238, 0.7493, 0.5664], ["Al", 0.7931, 0.9845, 0.6915], ["Al", 0.5158, 0.176, 0.4302], ["Al", 0.9561, 0.0162, 0.5923], ["Al", 0.5604, 0.8575, 0.2736], ["O", 0.5925, 0.7348, 0.2869], ["O", 0.8316, 0.936, 0.6381], ["O", 0.4265, 0.2399, 0.6902], ["O", 0.4032, 0.6424, 0.7936], ["Al", 0.5662, 0.4646, 0.4265], ["La", 0.2641, 0.309, 0.6147], ["O", 0.3454, 0.5593, 0.3373], ["O", 0.9058, 0.7579, 0.6855], ["Al", 0.065, 0.8329, 0.7048], ["La", 0.2017, 0.8992, 0.3947], ["Al", 0.4294, 0.9282, 0.755], ["Al", 0.3099, 0.0938, 0.7201], ["O", 0.4048, 0.8857, 0.6294], ["Al", 0.7773, 0.1376, 0.6066], ["O", 0.1524, 0.7723, 0.2385], ["O", 0.7433, 0.5712, 0.4218], ["Al", 0.7293, 0.0897, 0.3194], ["O", 0.0131, 0.7346, 0.3248], ["O", 0.6508, 0.1675, 0.452], ["Al", 0.4283, 0.817, 0.4698], ["O", 0.4314, 0.833, 0.2399], ["Al", 0.1258, 0.138, 0.3242], ["O", 0.0875, 0.1015, 0.6295], ["Al", 0.0946, 0.656, 0.6118], ["Al", 0.4468, 0.1888, 0.5354], ["O", 0.8001, 0.6822, 0.8035], ["Al", 0.1364, 0.0459, 0.505], ["O", 0.0079, 0.5416, 0.6639], ["O", 0.2076, 0.3901, 0.4032], ["O", 0.513, 0.8741, 0.3337], ["O", 0.584, 0.0436, 0.7442], ["O", 0.144, 0.797, 0.6589], ["O", 0.3899, 0.4214, 0.7643], ["O", 0.0118, 0.6883, 0.433], ["O", 0.4618, 0.835, 0.5337], ["O", 0.6034, 0.3405, 0.4121], ["O", 0.245, 0.6549, 0.6447], ["Al", 0.2412, 0.53, 0.4379], ["Al", 0.9759, 0.7847, 0.5443], ["Al", 0.1296, 0.5043, 0.6728], ["Al", 0.0032, 0.2692, 0.2776], ["La", 0.5414, 0.7211, 0.3762], ["O", 0.382, 0.6732, 0.4399], ["O", 0.1425, 0.0076, 0.7116], ["O", 0.9992, 0.0365, 0.5299], ["O", 0.9228, 0.8421, 0.3896], ["Al", 0.6114, 0.5304, 0.5966], ["O", 0.5381, 0.7862, 0.613], ["Al", 0.6011, 0.8384, 0.5544], ["Al", 0.3634, 0.7407, 0.5908], ["O", 0.1504, 0.5722, 0.3916], ["O", 0.003, 0.1259, 0.2821], ["Al", 0.9793, 0.9985, 0.4135], ["O", 0.3604, 0.779, 0.725], ["O", 0.0528, 0.7625, 0.7603], ["Al", 0.1742, 0.513, 0.5356], ["O", 0.3296, 0.5989, 0.558], ["O", 0.97, 0.6596, 0.5775], ["O", 0.8777, 0.5012, 0.7743], ["O", 0.8418, 0.2994, 0.6013], ["O", 0.4141, 0.2326, 0.5917], ["La", 0.6823, 0.0603, 0.8314], ["O", 0.6173, 0.127, 0.3342], ["Al", 0.9594, 0.1715, 0.7777], ["O", 0.8665, 0.0132, 0.4479], ["O", 0.3776, 0.189, 0.7737], ["Al", 0.493, 0.0243, 0.5998], ["O", 0.9212, 0.2865, 0.3988], ["Al", 0.8205, 0.2621, 0.4474], ["La", 0.8075, 0.5141, 0.69], ["O", 0.8541, 0.4219, 0.4604], ["Al", 0.9699, 0.8479, 0.3262], ["La", 0.8232, 0.4526, 0.5522], ["O", 0.0933, 0.3625, 0.6455], ["O", 0.6452, 0.4205, 0.628], ["O", 0.8596, 0.2343, 0.7807], ["Al", 0.7133, 0.8937, 0.4614], ["Al", 0.3274, 0.4135, 0.3572], ["O", 0.7422, 0.9431, 0.5238], ["O", 0.5396, 0.5109, 0.4822], ["O", 0.2597, 0.2811, 0.3219], ["O", 0.4777, 0.4801, 0.3827], ["O", 0.6807, 0.8336, 0.7104], ["Al", 0.6625, 0.1448, 0.5162], ["Al", 0.7983, 0.3352, 0.7746], ["Al", 0.8847, 0.7195, 0.4325], ["O", 0.4344, 0.8968, 0.8162], ["La", 0.6171, 0.651, 0.7731], ["O", 0.3217, 0.917, 0.3172], ["Al", 0.4379, 0.5488, 0.526], ["O", 0.928, 0.8527, 0.5879], ["Al", 0.1847, 0.2999, 0.5033], ["Al", 0.3573, 0.6342, 0.7335], ["Al", 0.9181, 0.6555, 0.7883], ["O", 0.865, 0.8544, 0.2871], ["O", 0.6228, 0.8326, 0.8342], ["O", 0.2112, 0.4953, 0.7251], ["O", 0.792, 0.005, 0.3488], ["O", 0.9457, 0.4921, 0.28], ["O", 0.0324, 0.3533, 0.2249], ["Al", 0.583, 0.731, 0.6627], ["Al", 0.9239, 0.3776, 0.3368], ["O", 0.7339, 0.3026, 0.715], ["O", 0.826, 0.1954, 0.5029], ["O", 0.6766, 0.6659, 0.6367], ["Al", 0.0543, 0.656, 0.2855], ["O", 0.5869, 0.6972, 0.532], ["Al", 0.2679, 0.8797, 0.528], ["Al", 0.292, 0.8175, 0.6751], ["O", 0.5792, 0.8968, 0.4432], ["O", 0.9111, 0.1413, 0.5814], ["Al", 0.469, 0.3488, 0.7418], ["O", 0.2155, 0.26, 0.6996], ["O", 0.6933, 0.7478, 0.4446], ["O", 0.1179, 0.5226, 0.4771], ["O", 0.3064, 0.8555, 0.469], ["O", 0.6227, 0.471, 0.7361], ["O", 0.9406, 0.0807, 0.7211], ["O", 0.7421, 0.0866, 0.6672], ["Al", 0.3024, 0.8108, 0.2718], ["O", 0.1292, 0.3489, 0.5537], ["Al", 0.8458, 0.9828, 0.293], ["Al", 0.8352, 0.7919, 0.6387], ["O", 0.0449, 0.2277, 0.4706], ["O", 0.6377, 0.0531, 0.5712], ["Al", 0.0517, 0.2629, 0.4083], ["Al", 0.902, 0.0964, 0.5068], ["H", 0.675, 0.7476, 0.2786], ["H", 0.1355, 0.8358, 0.2264], ["H", 0.9643, 0.4519, 0.2531], ["H", 0.9883, 0.3074, 0.1965], ["H", 0.8749, 0.9704, 0.8222], ["H", 0.6755, 0.3003, 0.8469], ["H", 0.7203, 0.1999, 0.9276], ["H", 0.3343, 0.1844, 0.8031]]}, "structure_after_r2scan": {"lattice_angstrom": [[12.271, 0.0, 0.0], [-6.135, 10.627, 0.0], [0.0, 0.0, 27.724]], "sites_fractional": [["Mo", 0.1559, 0.6558, 0.0614], ["Te", 0.8245, 0.3234, 0.9995], ["Te", 0.8224, 0.3219, 0.1266], ["Mo", 0.3237, 0.9894, 0.0618], ["Te", 0.9886, 0.6557, 0.997], ["Te", 0.9899, 0.6554, 0.127], ["Mo", 0.1564, 0.1547, 0.0623], ["Te", 0.8227, 0.8222, 0.9975], ["Te", 0.8226, 0.8214, 0.1273], ["Mo", 0.3248, 0.4898, 0.0619], ["Te", 0.9893, 0.1551, 0.9976], ["Te", 0.9897, 0.1536, 0.1269], ["Mo", 0.4901, 0.8211, 0.0627], ["Te", 0.1575, 0.4889, 0.9971], ["Te", 0.1604, 0.4931, 0.1265], ["Mo", 0.4905, 0.3213, 0.0624], ["Te", 0.1562, 0.9887, 0.9972], ["Te", 0.1571, 0.9881, 0.127], ["Mo", 0.6558, 0.6547, 0.0623], ["Te", 0.3236, 0.3214, 0.9976], ["Te", 0.3235, 0.3223, 0.127], ["Mo", 0.8219, 0.9881, 0.0626], ["Te", 0.4906, 0.6559, 0.9971], ["Te", 0.4901, 0.6551, 0.1278], ["Mo", 0.655, 0.1524, 0.0624], ["Te", 0.3244, 0.8224, 0.9971], ["Te", 0.3226, 0.822, 0.1265], ["Mo", 0.8226, 0.4907, 0.0625], ["Te", 0.4911, 0.1554, 0.997], ["Te", 0.4895, 0.1541, 0.1274], ["Mo", 0.9898, 0.8221, 0.0622], ["Te", 0.656, 0.4884, 0.9974], ["Te", 0.6557, 0.4886, 0.1276], ["Mo", 0.9927, 0.3232, 0.0627], ["Te", 0.6556, 0.9862, 0.9975], ["Te", 0.6554, 0.9872, 0.1281], ["Al", 0.0855, 0.1104, 0.6937], ["O", 0.4566, 0.4773, 0.5821], ["O", 0.5616, 0.1466, 0.6459], ["O", 0.4671, 0.6224, 0.6998], ["O", 0.1368, 0.9078, 0.5291], ["Al", 0.4739, 0.9964, 0.3453], ["O", 0.8555, 0.24, 0.3024], ["Al", 0.0059, 0.3367, 0.5942], ["Al", 0.7694, 0.4462, 0.4118], ["O", 0.7162, 0.9937, 0.2659], ["O", 0.0487, 0.1379, 0.3793], ["O", 0.0549, 0.5004, 0.5744], ["O", 0.1149, 0.9923, 0.3323], ["Al", 0.6904, 0.6565, 0.5], ["O", 0.2968, 0.4602, 0.4897], ["O", 0.6906, 0.1384, 0.9018], ["O", 0.3989, 0.027, 0.5529], ["O", 0.6201, 0.2513, 0.5403], ["Al", 0.5231, 0.2677, 0.6392], ["O", 0.4213, 0.0445, 0.3963], ["O", 0.6704, 0.2641, 0.8154], ["O", 0.4219, 0.182, 0.4755], ["O", 0.241, 0.2042, 0.5254], ["O", 0.8915, 0.4734, 0.3736], ["Al", 0.6549, 0.1479, 0.6974], ["O", 0.0781, 0.3953, 0.3208], ["O", 0.3394, 0.9692, 0.7183], ["O", 0.114, 0.0102, 0.4446], ["Al", 0.2019, 0.5492, 0.3349], ["O", 0.872, 0.7453, 0.4954], ["O", 0.8762, 0.0502, 0.8207], ["O", 0.199, 0.6604, 0.2973], ["O", 0.1156, 0.2704, 0.7874], ["Al", 0.0247, 0.5511, 0.4305], ["O", 0.7155, 0.5684, 0.5493], ["Al", 0.4678, 0.7788, 0.8263], ["Al", 0.2328, 0.365, 0.7488], ["O", 0.2256, 0.7511, 0.5672], ["Al", 0.7943, 0.9864, 0.6928], ["Al", 0.5173, 0.1775, 0.4308], ["Al", 0.9571, 0.0167, 0.5931], ["Al", 0.5616, 0.8587, 0.2742], ["O", 0.5939, 0.7363, 0.2881], ["O", 0.833, 0.938, 0.6393], ["O", 0.4285, 0.2421, 0.6914], ["O", 0.3999, 0.6421, 0.7957], ["Al", 0.5673, 0.4651, 0.4276], ["La", 0.2646, 0.3068, 0.6153], ["O", 0.3466, 0.5607, 0.3383], ["O", 0.9081, 0.7597, 0.686], ["Al", 0.067, 0.8339, 0.7057], ["La", 0.2021, 0.8987, 0.395], ["Al", 0.4313, 0.9293, 0.7559], ["Al", 0.3118, 0.0954, 0.7212], ["O", 0.4058, 0.887, 0.6301], ["Al", 0.7799, 0.139, 0.6071], ["O", 0.1531, 0.774, 0.239], ["O", 0.7451, 0.5723, 0.4229], ["Al", 0.7301, 0.0904, 0.3209], ["O", 0.0152, 0.7354, 0.3258], ["O", 0.6522, 0.169, 0.4527], ["Al", 0.4301, 0.8194, 0.4706], ["O", 0.4333, 0.8358, 0.2409], ["Al", 0.1274, 0.1393, 0.3249], ["O", 0.0879, 0.1008, 0.6308], ["Al", 0.0969, 0.6575, 0.6127], ["Al", 0.4498, 0.1912, 0.5362], ["O", 0.8029, 0.6843, 0.8033], ["Al", 0.1383, 0.0471, 0.506], ["O", 0.0083, 0.5422, 0.6646], ["O", 0.2096, 0.3914, 0.404], ["O", 0.5147, 0.8758, 0.3347], ["O", 0.5863, 0.0431, 0.7444], ["O", 0.1457, 0.7978, 0.6599], ["O", 0.3902, 0.4223, 0.7655], ["O", 0.0137, 0.6885, 0.4338], ["O", 0.4638, 0.8364, 0.5345], ["O", 0.6047, 0.3418, 0.4125], ["O", 0.2456, 0.6557, 0.6455], ["Al", 0.2429, 0.5316, 0.4382], ["Al", 0.9772, 0.7857, 0.5455], ["Al", 0.1302, 0.5051, 0.6739], ["Al", 0.0024, 0.2692, 0.2775], ["La", 0.5436, 0.7232, 0.3772], ["O", 0.3823, 0.6758, 0.44], ["O", 0.1442, 0.0083, 0.7127], ["O", 0.001, 0.037, 0.5308], ["O", 0.9249, 0.8426, 0.3905], ["Al", 0.6136, 0.5325, 0.5979], ["O", 0.539, 0.7873, 0.614], ["Al", 0.6026, 0.8393, 0.5554], ["Al", 0.365, 0.7425, 0.5916], ["O", 0.1508, 0.572, 0.3918], ["O", 0.0039, 0.1267, 0.2834], ["Al", 0.9812, 0.9992, 0.4144], ["O", 0.361, 0.78, 0.7261], ["O", 0.0546, 0.7625, 0.761], ["Al", 0.1772, 0.5144, 0.536], ["O", 0.3315, 0.6006, 0.5591], ["O", 0.9718, 0.6607, 0.5786], ["O", 0.8795, 0.5016, 0.7761], ["O", 0.8442, 0.3008, 0.6013], ["O", 0.4168, 0.2338, 0.5928], ["La", 0.6827, 0.0597, 0.831], ["O", 0.6181, 0.1279, 0.3357], ["Al", 0.9604, 0.1723, 0.7789], ["O", 0.8688, 0.0139, 0.449], ["O", 0.3778, 0.1906, 0.7747], ["Al", 0.4946, 0.0256, 0.6004], ["O", 0.9243, 0.2883, 0.3996], ["Al", 0.8221, 0.2622, 0.4477], ["La", 0.8098, 0.5175, 0.692], ["O", 0.8556, 0.4223, 0.4609], ["Al", 0.9712, 0.848, 0.3269], ["La", 0.8246, 0.4535, 0.5528], ["O", 0.0948, 0.3637, 0.6464], ["O", 0.6475, 0.4228, 0.6294], ["O", 0.859, 0.2335, 0.7807], ["Al", 0.7154, 0.8956, 0.4624], ["Al", 0.3296, 0.4153, 0.358], ["O", 0.7438, 0.944, 0.525], ["O", 0.5414, 0.5115, 0.4835], ["O", 0.2621, 0.2822, 0.323], ["O", 0.4795, 0.4824, 0.3839], ["O", 0.6819, 0.8356, 0.7115], ["Al", 0.6644, 0.1458, 0.5168], ["Al", 0.7986, 0.3356, 0.7753], ["Al", 0.8872, 0.7204, 0.4334], ["O", 0.4364, 0.8986, 0.8172], ["La", 0.6179, 0.653, 0.776], ["O", 0.3228, 0.9173, 0.3182], ["Al", 0.4396, 0.5501, 0.5275], ["O", 0.9272, 0.8529, 0.5885], ["Al", 0.1875, 0.3021, 0.504], ["Al", 0.3574, 0.6351, 0.7352], ["Al", 0.9209, 0.6563, 0.7896], ["O", 0.865, 0.8543, 0.2886], ["O", 0.6217, 0.8306, 0.8345], ["O", 0.2119, 0.4962, 0.7262], ["O", 0.794, 0.0064, 0.3502], ["O", 0.9461, 0.4937, 0.2802], ["O", 0.0277, 0.3505, 0.2245], ["Al", 0.5834, 0.7327, 0.6641], ["Al", 0.9258, 0.3798, 0.3366], ["O", 0.7345, 0.304, 0.7157], ["O", 0.8273, 0.1954, 0.5033], ["O", 0.6772, 0.6678, 0.6379], ["Al", 0.0555, 0.6579, 0.2853], ["O", 0.5883, 0.6981, 0.5331], ["Al", 0.2691, 0.8812, 0.5289], ["Al", 0.2936, 0.8188, 0.6761], ["O", 0.5812, 0.898, 0.444], ["O", 0.9135, 0.1422, 0.5818], ["Al", 0.4693, 0.35, 0.7431], ["O", 0.2165, 0.2603, 0.7008], ["O", 0.6947, 0.7492, 0.4456], ["O", 0.1192, 0.5229, 0.4776], ["O", 0.3078, 0.8575, 0.4699], ["O", 0.6228, 0.4725, 0.7375], ["O", 0.942, 0.0816, 0.7224], ["O", 0.7455, 0.0898, 0.6679], ["Al", 0.3029, 0.8127, 0.2717], ["O", 0.1317, 0.3504, 0.5545], ["Al", 0.8462, 0.983, 0.2941], ["Al", 0.8359, 0.7935, 0.6398], ["O", 0.0474, 0.2293, 0.4716], ["O", 0.6396, 0.0554, 0.5721], ["Al", 0.0539, 0.2639, 0.4092], ["Al", 0.9046, 0.098, 0.5078], ["H", 0.6742, 0.7451, 0.279], ["H", 0.1363, 0.8344, 0.2236], ["H", 0.9616, 0.453, 0.2526], ["H", 0.988, 0.3047, 0.1956], ["H", 0.8772, 0.9732, 0.8252], ["H", 0.6704, 0.295, 0.8472], ["H", 0.7261, 0.2123, 0.9218], ["H", 0.3357, 0.1839, 0.8047]]}, "definitions": "The barrier for holes is the channel's valence edge less the insulator's, and that for electrons is the insulator's conduction edge less the channel's. By our own rule, the glass's valence edge passes over one filled level for every 20 anions, which in oxides usually puts it 0.2 to 0.7 eV under the highest, and with nitrogen can put it further. Its conduction edge passes over up to as many empty levels that are spread over fewer than ten atoms.", "run_times": ["r²SCAN and HSE06 on the channel in our DFT code, 2 runs (3 to 12 atoms): 17 to 235 s each on 16 vCPUs (AMD EPYC, Intel Xeon).", "melt, quench and vibrations of the glass with PET-MAD, 6 runs (120 atoms): 2,777 to 2,895 s each on 4 vCPUs (AMD EPYC).", "r²SCAN relaxation of the glass in our DFT code, 6 runs (120 atoms): 106 to 367 s each on 16 vCPUs (AMD EPYC, Intel Xeon).", "levels of the glass in our DFT code, once with HSE06 and twice with dielectric-dependent PBE0, 6 runs (120 atoms): 172 to 497 s each on 16 vCPUs (AMD EPYC, Intel Xeon).", "melt and quench of the film with PET-MAD, 16 runs (177 atoms): 2,687 to 3,466 s each on 4 vCPUs (AMD EPYC).", "relaxation of the sheet on the film with PET-MAD and D3, 16 runs (213 atoms): 375 to 1,069 s each on 4 vCPUs (AMD EPYC, Intel Xeon).", "r²SCAN+rVV10 relaxation of the stack in our DFT code, 16 runs (213 atoms): 80 to 313 s each on 16 vCPUs (AMD EPYC, Intel Xeon)."]}